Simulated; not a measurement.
{"formula": "ThB4O8", "space_group": "C2/c", "property": "elastic stiffness", "method": {"name": "r²SCAN, from the stresses under strains of about 1% with the atoms relaxed, at 0 K", "program": "dft", "known_error": "In our tests of r²SCAN on semiconductors and insulators without moments, the bulk modulus was typically 6% from the measured one (167 crystals), and the shear modulus 4%, mostly too high (57)."}, "notes": ["The constants are the independent ones, in Voigt's notation, with x along a and y in the plane of a and b.", "The first three moduli are a polycrystal's, as Hill's means of Reuss's and Voigt's bounds, and they give the sound speeds and the Debye temperature. The hydrostatic bulk modulus is a single crystal's, in the limit of zero pressure. The minimum conductivity is Cahill's estimate of what vibrations alone would carry in the same solid fully disordered, at high temperature, and isn't the crystal's.", "An elastically stable crystal can still have unstable vibrations.", "The values leave out spin–orbit coupling.", "The remaining notes are on the crystal's structure and ground state.", "The gap in r²SCAN is typically 20 to 30% too narrow, by our tests."], "structure": {"cell": {"a": 16.124, "b": 4.202, "c": 7.317, "beta": 114.66}, "sites": [["Th", "4e", 0, 0.1904, 0.25], ["B", "8f", 0.1413, 0.3104, 0.9924], ["B", "8f", 0.196, 0.1977, 0.7046], ["O", "8f", 0.0523, 0.237, 0.9873], ["O", "8f", 0.133, 0.1973, 0.798], ["O", "8f", 0.1572, 0.3504, 0.5109], ["O", "8f", 0.2161, 0.1444, 0.1676]], "relaxed_in": "r²SCAN", "starting_structure": "a calculated one from the Materials Project"}, "values": {"bulk_modulus_GPa": 168, "shear_modulus_GPa": 120, "young_modulus_GPa": 292, "poisson_ratio": 0.21, "elastically_stable": true, "elastic_constants_GPa": {"C11": 349, "C12": 75.6, "C13": 136, "C22": 353, "C23": 69.8, "C33": 268, "C44": 129, "C55": 167, "C66": 99.1, "C15": 4.0, "C25": 11.3, "C35": 25.9, "C46": 11.5}, "density_g_per_cm3": 5.95, "hydrostatic_bulk_modulus_GPa": 166, "bulk_modulus_bounds_GPa": [166, 170], "shear_modulus_bounds_GPa": [116, 125], "universal_anisotropy_index": 0.41, "bulk_over_shear_modulus": 1.4, "young_moduli_along_x_y_z_GPa": [274, 329, 207], "linear_compressibilities_along_x_y_z_per_TPa": [1.45, 2.04, 2.52], "longitudinal_sound_speed_km_per_s": 7.44, "transverse_sound_speed_km_per_s": 4.5, "mean_sound_speed_km_per_s": 4.97, "debye_temperature_K": 721, "minimum_lattice_thermal_conductivity_W_per_m_K": 2.2}, "ground_state": {"method": "r²SCAN", "program": "dft", "energy_above_hull_meV_per_atom": 0, "magnetic_order": "none"}, "run_times": {"this_property": ["r²SCAN relaxation in a fixed cell for the elastic constants, 9 runs (26 atoms, 80 k-points): from 12 s (2 steps) to 28 s (6 steps) on 16 vCPUs (AMD EPYC), summing to 3.0 min."]}}